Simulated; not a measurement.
{"formula": "Ba2ZnO3", "space_group": "C2/c", "property": "quasiparticle band gap", "method": {"name": "G₀W₀ from r²SCAN with the DFT code's correction for the incomplete basis and the self-energy's off-diagonal terms, without phonons or spin–orbit coupling, but for the values that name the coupling", "program": "The DFT code, with the basis correction and the off-diagonal terms from", "known_error": "In our tests on 8 compounds of Zn, G₀W₀ from r²SCAN with the basis correction and the self-energy's diagonal alone missed 4 measured band gaps by 0.3 eV on average (by 11% in the median) and by 0.6 at worst, and was too wide in 3 and too narrow in 1. It lay from 0.13 eV below to 1.20 eV above the 4 measured optical gaps, which excitons can lower, and differed from them by 18% in the median. Spin–orbit coupling was included in those tests. This record also has the off-diagonal terms, which usually narrow the gaps of Zn's oxides. With them and with spin–orbit coupling, in 3 compounds of Zn, G₀W₀ from r²SCAN missed 3 measured band gaps by 0.2 eV on average (by 9% in the median) and by 0.3 at worst, and was too wide in 2 and too narrow in 1."}, "notes": ["For the gap with spin–orbit coupling, each band edge is moved as the coupling moves it in r²SCAN.", "Excitons absorb light below this gap: by some tens of meV in a covalent semiconductor, by up to several tenths of an eV in an oxide, and by 1 to 4 eV where molecular ions or separate groups, such as NO₂⁻ or VO₄³⁻, hold them.", "Coordinates of k are in the reciprocal axes of the conventional cell.", "The remaining notes are on the crystal's structure and ground state.", "A crystal with this formula and space group has been made, but this one began from another, predicted structure, and needn't have the same arrangement of atoms."], "caution": "Some of these results are doubtful; see the notes after them.", "values": {"band_gap_eV": 5.01, "gap_type": "indirect, but nearly direct", "valence_top_at": "near k = (0, 0.27, 0)", "conduction_bottom_at": "Γ", "least_direct_gap_eV": 5.04, "least_direct_gap_at": "Γ", "numerical_error_eV": 0.25, "quasiparticle_weight_at_valence_top": 0.75, "quasiparticle_weight_at_conduction_bottom": 0.83, "gap_between_the_same_states_in_r²SCAN_eV": 3.52, "gap_between_the_same_states_with_bare_exchange_eV": 12.8, "band_gap_with_spin_orbit_eV": 5.01, "least_direct_gap_with_spin_orbit_eV": 5.04}, "structure": {"cell": {"a": 10.648, "b": 6.598, "c": 6.818, "beta": 112.9}, "sites": [["Ba", "8f", 0.1628, 0.1643, 0.1909], ["Zn", "4e", 0, 0.6003, 0.25], ["O", "4e", 0, 0.8922, 0.25], ["O", "8f", 0.1588, 0.4783, 0.447]], "relaxed_in": "r²SCAN", "starting_structure": "a calculated one from the Alexandria database"}, "ground_state": {"method": "r²SCAN", "program": "dft", "energy_above_hull_meV_per_atom": 48, "band_gap_eV": 3.52, "magnetic_order": "none"}, "notes_on_the_results": {"notes": ["At their nearest, the two edges' k-points lie 0.25 Å⁻¹ apart.", "Other k-points, in another valley or along a flat band, lie so near an edge in energy that whether the gap is direct is too close to tell. Taken at face value, the valence band is 0.03 eV lower at Γ than at a point near k = (0, 0.27, 0).", "In r²SCAN the valence-band top is at a point near k = (1.02, 0, −0.31), where G₀W₀'s band is too near its own top to tell which is higher.", "On 32 k-points, with the screening and the empty bands cut off at 100 eV, G₀W₀'s gap is an unconverged 4.60 eV between the two states that form the edges with the basis correction, but before the bands mix. Extrapolating the mesh, from 16 and 32 points, changes that by −0.01 eV. The DFT code's own correction for the incomplete basis, taken from two further runs on that finer mesh, one without it and one with it and with the program's own choice of bands and screening cutoff, changes it by +0.48 eV. The self-energy's off-diagonal terms, which let the bands mix, are from one more run on that mesh, and change the gap by −0.05 eV. An edge lies between the mesh's points, where the correction is interpolated. The numerical error is about ±0.25 eV, mostly from the basis. The basis's share of that error isn't measured for this crystal, but is taken as 40% of the correction, and at least 0.25 eV. That of the mixing isn't estimated, and is left out.", "Where r²SCAN mixes Zn's filled 3d levels into the valence top, the off-diagonal terms can undo part of that and raise the top, though no second code has checked by how much.", "The weights Z, the gaps between the same states and any remark on the bands' order are for the states before they mix.", "The compact d levels of Zn converge very slowly with the basis in GW, so where they form a band edge, the gap rests on the DFT code's correction for that basis, and may be off by a few tenths of an eV. Its accuracy isn't established for Zn, where the error may be larger.", "Spin–orbit coupling changes r²SCAN's gap by under 0.02 eV.", "The quasiparticle equation is linearised, but for the off-diagonal terms' effect, which is the difference between its roots with and without them. The weights Z are from the runs without the basis correction.", "The DFT code gives the quasiparticle levels and their correction for the basis, and our own scripts extrapolate them in k-points and interpolate them onto a denser mesh of k-points.", "The remaining notes are on the crystal's structure and ground state.", "The crystal lies 48 meV per atom above another structure of this formula, a measured one (COD 2002534) in space group C2/c too but with its atoms arranged differently."]}, "run_times": {"this_property": ["G₀W₀@r²SCAN quasiparticle energies with their ground state (12 atoms, 16 k-points, 551 bands, 100 eV screening cutoff): 28 s on 4 vCPUs (AMD EPYC).", "G₀W₀@r²SCAN quasiparticle energies with their ground state (12 atoms, 32 k-points, 551 bands, 100 eV screening cutoff): 20 s on 16 vCPUs (AMD EPYC).", "r²SCAN single point with band energies, 2 runs (12 atoms, 48 k-points): 8 s (bands at 8 k-points) and 8 s (bands at 2 k-points) on 4 vCPUs (AMD EPYC).", "G₀W₀@r²SCAN quasiparticle energies without the basis correction, with their ground state (12 atoms, 32 k-points, 551 bands, 100 eV screening cutoff): 2.9 min on 4 vCPUs (Intel Xeon).", "G₀W₀@r²SCAN quasiparticle energies with the basis correction, with their ground state (12 atoms, 32 k-points, 338 bands, 100 eV screening cutoff): 3.1 min on 4 vCPUs (Intel Xeon).", "G₀W₀@r²SCAN quasiparticle energies with the basis correction and off-diagonal terms, with their ground state (12 atoms, 32 k-points, 338 bands, 100 eV screening cutoff): 83 s on 4 vCPUs (Intel Xeon).", "r²SCAN+SOC single point with band energies (12 atoms, 48 k-points, with a search for the band edges over many further k-points): 12 s on 16 vCPUs (AMD EPYC).", "Together these used 41 vCPU-minutes."]}}